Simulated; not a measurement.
{"formula": "Na2Ta4O11", "space_group": "R-3c", "property": "the band gap in LAK, TASK, mTASK or HLE17, semilocal stand-ins for a hybrid", "method": {"name": "a meta-GGA made for gaps, starting from the crystal as relaxed in r²SCAN", "program": "VASP 6.6.1", "settings": {"functional": "LAK"}, "run_in": "LAK", "in_general": "Each meta-GGA is self-consistent on the ground state's structure and magnetic order, without spin–orbit coupling. Against measured gaps, our mean signed errors for s–p semiconductors and for insulators over 4.5 eV were: TASK +0.1 and −0.5 eV, mTASK +0.4 and +0.5, LAK −0.2 and −2.4, HLE17 −0.3 and −1.7, and r²SCAN −0.6 and −2.5. All were low for oxides with empty d shells, and TASK averaged −0.7 in oxides and fluorides. VASP gives the levels, and our own scripts find the band edges. Any check in GPAW calls Libxc through a wrapper of our own for LAK and HLE17, and makes some of its PAW files afresh."}, "values": {"band_gap_in_LAK_in_eV": 4.25, "excess_of_the_least_direct_gap_over_the_band_gap_in_LAK_in_eV": 0.09}, "structure": {"cell": {"a": 6.212, "c": 36.685}, "sites": [["Na", "12c", 0, 0, 0.1655], ["Ta", "6b", 0, 0, 0], ["Ta", "18e", 0.3633, 0, 0.25], ["O", "12c", 0, 0, 0.0939], ["O", "18e", 0.752, 0, 0.25], ["O", "36f", 0.0319, 0.2775, 0.5307]], "relaxed_in": "r²SCAN", "starting_structure": "a measured one from the Crystallography Open Database"}, "notes_on_the_results": {"notes": ["Band gap in LAK, by VASP, on the structure that r²SCAN gave: 4.25 eV, indirect, from Γ to the zone-boundary point k = (0, 0.5, 1). The least direct gap is 4.34 eV, at the zone-boundary point k = (0, 0.5, 1). Here k is in the reciprocal axes of the conventional cell.", "Band gap in r²SCAN itself, by our DFT code in the ground state: 4.01 eV, indirect, from Γ to the zone-boundary point k = (0, 0.5, 1)."]}, "run_times": {"this_calculation": ["VASP, LAK ground state and band-edge search (34 atoms, 32 k-points): 14 min on 16 vCPUs (Intel Xeon)."]}}